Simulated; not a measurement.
{"material": "amorphous SiO₂/largely crystalline HfO₂ with an oxide layer of 75% Li and 25% Ba", "family": "dipole layers between amorphous silica and largely crystalline hafnia", "design": {"dopant": "Li", "codopant": "Ba", "share": 25}, "added_cations_1e14_per_cm2": {"Ba": 1.81, "Li": 5.44}, "method": "Learned potentials made this structure. NEP89 quenched the two films, and PET-MAD relaxed them, and then, with every mass set to 25 u, melted the middle of the stack at 5000 K, held it at 3200 K for 4.5 ps, cooled it to 1400 K in 9 ps and then to 100 K, and relaxed it. r²SCAN at 500 eV (PAW, Γ point, dipole correction) then relaxed it for up to 12 steps, towards 0.12 eV/Å. Atoms tagged 0 stayed where the potentials put them, and those tagged 2 moved as one body. The undoped stacks' and crystalline oxides' values were calculated beforehand in the DFT code, with the same PAW files. A threshold shift is the vacuum step of a blank, which is the same stack with a layer of HfO₂, less this stack's.", "check_against_measurements": "This method missed its check: for six elements, differences between mean shifts were 0.32 V off, where 0.25 was allowed and predicting no change gives 0.44. That supports a large change's direction, and not its size. The other quantities are unchecked. No measured shift was compared for Ba. No measured shift was compared for Li.", "limits": "There is no silicon channel, gate metal or fixed charge, and the layer was put at the interface by hand. The potentials have no explicit long-range electrostatics. PET-MAD's energies favour large dipoles more than r²SCAN's do, so it probably exaggerates differences between layers. The slab's free faces can set its gap. The melt's height is fixed by an assumed volume for each oxide, which the added thickness mostly repeats.", "note": "This is one small glass. Its step scatters from glass to glass by 0.6 to 1.2 V, depending on the layer, so only the mean of many is a prediction. A state's shares are as the DFT code divides it among the atoms, and another division would give other shares.", "zero_of_the_shifts": "The blank only adds HfO₂ to HfO₂, which should shift nothing, yet its vacuum step lies 0.26 ± 0.05 V from that of the stack with no layer, for an unknown cause. So the zero of these shifts is unsure by about that much, and those from the blank were mostly more negative than the measured ones.", "threshold_shift_of_all_cells_V": {"mean": -1.077, "standard_error": 0.077, "cells": 126, "mean_from_the_stack_with_no_layer": -0.805}, "r2SCAN": {"vacuum_step_hafnia_less_silica_eV": -0.654, "slab_gap_eV": 4.169, "highest_filled_state_shares": {"Si": 0.0, "O": 0.92, "Hf": 0.04, "Li": 0.03, "Ba": 0.0}, "lowest_empty_state_shares": {"Si": 0.0, "O": 0.39, "Hf": 0.59, "Li": 0.0, "Ba": 0.01}, "threshold_shift_V": -0.612, "largest_force_left_eV_per_angstrom": 0.117, "dopants": {"Ba": {"effective_coordination_number": 6.37, "oxygen_bond_angstrom": 2.814, "share_of_its_oxygens_on_Si": 0.33, "share_of_its_oxygens_on_Hf": 0.92}, "Li": {"effective_coordination_number": 2.55, "oxygen_bond_angstrom": 1.917, "share_of_its_oxygens_on_Si": 0.56, "share_of_its_oxygens_on_Hf": 0.69}}, "Si_O_Si_bridges": 42, "oxygens_on_one_Si": 12, "O_O_bonds": 0}, "structure_from_the_learned_potentials": {"cell_angstrom": [10.5, 10.5, 28.0], "elements": "Si O Si O O O O O O Si O O Si O O O Si O O O Si O O O Si O O O O O Si O Si Si Si Si Si Si O O O O O Si Si O O O Si O O Si O Si Si O O Si O Si O O O O Si O O O O O Si O O O O Hf O O O O Hf O O Hf O Hf Hf O O O O O Hf O Hf O Hf O Hf Hf Hf O Hf O Hf O Hf O Hf O O Hf O O Hf O Hf O O O O O O Hf Hf Hf Hf O O O O Hf O O O O O O O O O Hf O O Li Li Li Li O Ba O O O Ba Li Li O", "tags": "1101011001111011100000001111101011110001110010010010100110011011100100011222211212221212111121121112121222112221121122111211122112222222111122121111111111111", "positions_angstrom": [[1.285, 5.269, 12.464], [0.506, 5.851, 11.15], [9.562, 9.841, 6.489], [9.866, 9.379, 14.105], [8.583, 8.67, 5.88], [1.103, 3.634, 12.27], [2.106, 1.312, 11.772], [3.155, 3.699, 8.044], [9.185, 4.072, 5.784], [3.97, 4.887, 11.306], [2.894, 9.786, 10.332], [10.308, 1.69, 14.403], [7.934, 8.023, 9.651], [2.905, 9.26, 7.776], [8.483, 9.512, 9.972], [6.0, 2.268, 12.81], [1.866, 9.346, 9.174], [1.441, 1.63, 7.479], [7.373, 2.01, 5.963], [2.531, 6.176, 7.494], [7.741, 3.559, 6.415], [5.068, 5.57, 7.773], [2.299, 7.861, 5.553], [6.284, 1.317, 8.235], [2.794, 10.356, 11.839], [1.285, 2.863, 9.768], [9.244, 7.038, 9.676], [6.559, 2.929, 10.344], [9.953, 0.327, 11.744], [8.574, 0.166, 7.505], [4.482, 0.972, 16.485], [7.752, 3.458, 8.07], [6.801, 7.747, 12.477], [7.353, 2.284, 9.132], [6.564, 3.474, 11.876], [9.558, 0.197, 10.127], [7.122, 0.737, 6.978], [2.515, 6.272, 5.876], [0.587, 4.054, 7.499], [6.894, 9.35, 12.738], [2.886, 5.58, 12.319], [3.693, 5.622, 9.891], [2.121, 0.061, 5.575], [1.067, 1.28, 5.91], [0.123, 7.277, 10.488], [4.037, 5.784, 5.399], [10.129, 0.573, 5.576], [1.693, 9.601, 12.815], [3.575, 5.255, 8.328], [0.416, 9.106, 7.0], [10.298, 8.252, 11.739], [7.108, 8.424, 6.579], [1.302, 7.858, 9.547], [5.492, 5.781, 6.213], [1.964, 9.177, 6.45], [0.497, 10.324, 9.387], [7.948, 6.914, 13.236], [1.657, 3.068, 8.216], [7.347, 8.009, 8.139], [2.011, 2.778, 11.206], [6.914, 7.55, 10.815], [6.373, 9.893, 6.42], [5.372, 7.227, 13.084], [5.483, 4.744, 11.851], [0.049, 9.558, 12.669], [0.985, 2.749, 5.201], [1.237, 5.369, 5.328], [8.731, 1.566, 9.736], [6.233, 7.219, 5.947], [6.572, 4.59, 5.887], [0.334, 4.105, 5.898], [4.094, 1.83, 19.192], [7.475, 0.78, 14.775], [2.331, 8.246, 20.978], [0.568, 3.313, 22.793], [4.08, 7.132, 21.265], [5.826, 5.726, 20.779], [2.131, 9.144, 18.549], [7.586, 1.866, 19.181], [7.584, 0.506, 22.73], [3.317, 7.869, 17.356], [4.076, 3.317, 22.792], [0.575, 0.504, 22.736], [4.074, 1.882, 21.267], [2.569, 5.901, 17.433], [0.58, 7.13, 21.272], [1.003, 5.831, 15.764], [7.572, 3.315, 22.789], [1.346, 7.845, 16.288], [0.506, 5.777, 13.775], [1.424, 3.933, 16.135], [9.588, 6.146, 16.504], [9.323, 4.465, 22.366], [7.52, 7.09, 19.059], [5.826, 2.819, 18.678], [2.319, 0.469, 20.782], [9.188, 5.942, 18.459], [5.161, 4.545, 15.41], [9.463, 2.571, 18.583], [2.322, 4.464, 22.367], [0.311, 8.864, 17.572], [5.824, 2.997, 20.972], [4.744, 6.527, 14.814], [4.073, 5.756, 22.733], [0.57, 1.879, 21.264], [4.086, 8.565, 22.793], [9.294, 0.445, 15.448], [0.69, 1.738, 19.14], [5.825, 4.466, 22.361], [7.58, 8.565, 22.791], [5.831, 8.249, 20.97], [5.823, 6.019, 18.521], [10.313, 4.336, 18.595], [9.323, 5.725, 20.786], [3.438, 4.219, 16.449], [0.954, 0.252, 16.978], [9.333, 9.718, 22.362], [9.334, 8.247, 20.978], [5.455, 6.906, 16.788], [4.622, 4.361, 18.199], [9.094, 2.062, 16.788], [0.585, 8.562, 22.799], [2.964, 5.644, 14.959], [5.954, 0.41, 13.476], [2.368, 0.65, 18.469], [7.576, 1.881, 21.26], [5.833, 9.714, 22.362], [9.001, 9.444, 16.994], [4.313, 7.27, 19.105], [5.828, 0.472, 20.779], [7.571, 5.758, 22.739], [7.58, 7.132, 21.266], [4.077, 0.506, 22.735], [2.321, 2.993, 20.981], [9.329, 0.472, 20.775], [2.316, 5.721, 20.783], [0.128, 7.261, 18.956], [3.232, 2.036, 16.676], [7.309, 4.457, 18.319], [4.617, 0.453, 14.991], [0.574, 5.754, 22.744], [2.332, 9.715, 22.367], [4.135, 10.204, 17.47], [9.322, 3.0, 20.973], [3.312, 9.553, 14.312], [1.735, 5.16, 19.026], [1.081, 2.139, 15.726], [9.996, 2.258, 12.724], [5.841, 1.734, 17.009], [6.816, 9.716, 18.477], [3.498, 3.348, 11.106], [4.18, 10.261, 12.58], [3.804, 8.177, 15.434], [7.599, 3.54, 15.118], [9.086, 7.642, 14.434], [8.75, 5.563, 12.319], [7.99, 3.895, 12.464]]}, "structure_after_r2SCAN": {"cell_angstrom": [10.5, 10.5, 28.0], "elements": "Si O Si O O O O O O Si O O Si O O O Si O O O Si O O O Si O O O O O Si O Si Si Si Si Si Si O O O O O Si Si O O O Si O O Si O Si Si O O Si O Si O O O O Si O O O O O Si O O O O Hf O O O O Hf O O Hf O Hf Hf O O O O O Hf O Hf O Hf O Hf Hf Hf O Hf O Hf O Hf O Hf O O Hf O O Hf O Hf O O O O O O Hf Hf Hf Hf O O O O Hf O O O O O O O O O Hf O O Li Li Li Li O Ba O O O Ba Li Li O", "tags": "1101011001111011100000001111101011110001110010010010100110011011100100011222211212221212111121121112121222112221121122111211122112222222111122121111111111111", "positions_angstrom": [[1.282, 5.325, 12.447], [0.527, 5.89, 11.117], [9.562, 9.841, 6.489], [9.867, 9.464, 14.089], [8.583, 8.67, 5.88], [1.112, 3.69, 12.259], [2.107, 1.361, 11.747], [3.155, 3.699, 8.044], [9.185, 4.072, 5.784], [3.964, 4.95, 11.295], [2.896, 9.826, 10.316], [10.394, 1.768, 14.352], [7.931, 8.058, 9.651], [2.905, 9.26, 7.776], [8.49, 9.542, 9.956], [5.976, 2.394, 12.804], [1.867, 9.371, 9.17], [1.441, 1.63, 7.479], [7.373, 2.01, 5.963], [2.531, 6.176, 7.494], [7.741, 3.559, 6.415], [5.068, 5.57, 7.773], [2.299, 7.861, 5.553], [6.284, 1.317, 8.235], [2.808, 10.415, 11.816], [1.287, 2.895, 9.766], [9.238, 7.072, 9.688], [6.538, 2.944, 10.328], [9.969, 0.368, 11.725], [8.574, 0.166, 7.505], [4.44, 1.091, 16.424], [7.752, 3.458, 8.07], [6.778, 7.846, 12.45], [7.346, 2.29, 9.132], [6.562, 3.558, 11.836], [9.567, 0.223, 10.118], [7.122, 0.737, 6.978], [2.515, 6.272, 5.876], [0.587, 4.054, 7.499], [6.898, 9.45, 12.691], [2.885, 5.642, 12.311], [3.665, 5.662, 9.875], [2.121, 0.061, 5.575], [1.067, 1.28, 5.91], [0.126, 7.319, 10.482], [4.037, 5.784, 5.399], [10.129, 0.573, 5.576], [1.714, 9.658, 12.796], [3.575, 5.255, 8.328], [0.416, 9.106, 7.0], [10.329, 8.301, 11.73], [7.108, 8.424, 6.579], [1.296, 7.887, 9.522], [5.492, 5.781, 6.213], [1.964, 9.177, 6.45], [0.497, 10.353, 9.362], [7.919, 7.014, 13.214], [1.657, 3.068, 8.216], [7.347, 8.009, 8.139], [2.019, 2.83, 11.203], [6.887, 7.618, 10.796], [6.373, 9.893, 6.42], [5.334, 7.35, 13.034], [5.494, 4.834, 11.788], [0.068, 9.615, 12.661], [0.985, 2.749, 5.201], [1.237, 5.369, 5.328], [8.729, 1.584, 9.725], [6.233, 7.219, 5.947], [6.572, 4.59, 5.887], [0.334, 4.105, 5.898], [4.003, 1.987, 19.109], [7.526, 0.926, 14.682], [2.235, 8.404, 20.904], [0.472, 3.471, 22.719], [3.984, 7.29, 21.19], [5.73, 5.884, 20.705], [2.048, 9.297, 18.492], [7.509, 2.033, 19.109], [7.488, 0.664, 22.656], [3.242, 8.027, 17.293], [3.98, 3.475, 22.717], [0.478, 0.662, 22.661], [3.978, 2.04, 21.192], [2.508, 6.042, 17.36], [0.484, 7.288, 21.197], [0.946, 5.942, 15.73], [7.476, 3.474, 22.715], [1.269, 7.966, 16.248], [0.472, 5.839, 13.734], [1.368, 4.053, 16.123], [9.508, 6.268, 16.432], [9.226, 4.623, 22.292], [7.432, 7.254, 18.994], [5.747, 2.966, 18.619], [2.222, 0.627, 20.707], [9.084, 6.075, 18.382], [5.116, 4.684, 15.362], [9.39, 2.732, 18.514], [2.226, 4.622, 22.292], [0.239, 8.987, 17.523], [5.728, 3.155, 20.897], [4.676, 6.654, 14.762], [3.976, 5.914, 22.658], [0.474, 2.037, 21.19], [3.99, 8.723, 22.719], [9.338, 0.587, 15.412], [0.602, 1.879, 19.055], [5.729, 4.624, 22.286], [7.484, 8.723, 22.716], [5.734, 8.407, 20.895], [5.742, 6.18, 18.455], [10.236, 4.495, 18.547], [9.227, 5.883, 20.711], [3.383, 4.351, 16.391], [0.879, 0.39, 16.89], [9.237, 9.876, 22.288], [9.238, 8.405, 20.903], [5.39, 7.055, 16.724], [4.564, 4.511, 18.126], [9.046, 2.214, 16.719], [0.489, 8.72, 22.724], [2.901, 5.754, 14.913], [5.986, 0.524, 13.435], [2.28, 0.795, 18.401], [7.479, 2.039, 21.186], [5.737, 9.872, 22.287], [8.938, 9.589, 16.939], [4.231, 7.428, 19.031], [5.731, 0.631, 20.705], [7.475, 5.916, 22.664], [7.484, 7.29, 21.191], [3.981, 0.664, 22.66], [2.225, 3.151, 20.907], [9.232, 0.63, 20.7], [2.22, 5.879, 20.709], [0.042, 7.394, 18.888], [3.185, 2.149, 16.561], [7.249, 4.626, 18.253], [4.657, 0.54, 14.952], [0.478, 5.912, 22.669], [2.235, 9.873, 22.292], [4.069, 10.329, 17.405], [9.226, 3.158, 20.898], [3.346, 9.688, 14.257], [1.634, 5.336, 18.954], [1.147, 2.237, 15.662], [10.008, 2.34, 12.693], [5.783, 1.864, 16.961], [6.745, 9.854, 18.398], [3.504, 3.407, 11.11], [4.206, 10.361, 12.537], [3.724, 8.296, 15.371], [7.511, 3.654, 15.078], [9.039, 7.751, 14.439], [8.75, 5.66, 12.316], [7.996, 3.984, 12.398]]}, "run_times": ["melt and quench of 2 cells with the learned potential PET-MAD, 64 runs (157 atoms): 1,957 to 4,808 s each on 4 vCPUs (AMD EPYC, Intel Xeon).", "r²SCAN relaxation, 126 runs (157 atoms): 85 to 944 s each on 16 vCPUs (AMD EPYC, Intel Xeon).", "HSE06 single point, 4 runs (157 atoms): 383 to 562 s each on 16 vCPUs (AMD EPYC)."]}